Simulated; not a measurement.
{"formula": "Sr3SnAt2", "space_group": "Immm", "property": "refractive index and optical absorption", "method": {"name": "r²SCAN with spin–orbit coupling, by independent particles, with the shift that would give HSE06's gap without the coupling, and without excitons, local fields or phonons", "program": "dft", "known_error": "In our tests it missed 15 measured gaps of compounds of Tl, Pb or Bi by 0.4 eV on average, mostly too low, and eight refractive indices were 4% too high."}, "notes": ["Each transition is smeared by 0.1 eV, which limits how well an onset is placed.", "The remaining notes are on the crystal's structure and ground state.", "Nearly all the compounds of At from which the hull is built are copies of like elements' compounds, so a missing competing phase is likelier than usual.", "Spin–orbit coupling, left out unless a result names it, is strong in At. In our r²SCAN tests it raised four astatides' formation energies by 0.2 eV per At atom, lowered KAtF₄'s by as much, and narrowed the astatides' gaps by up to 0.9 eV."], "caution": "The crystal's structure or ground state is in some doubt; see the notes after the results.", "structure": {"cell": {"a": 4.933, "b": 6.713, "c": 15.129}, "sites": [["Sr", "2a", 0, 0, 0], ["Sr", "4i", 0, 0, 0.3625], ["Sn", "2d", 0.5, 0, 0.5], ["At", "4j", 0.5, 0, 0.1814]], "relaxed_in": "r²SCAN+rVV10", "starting_structure": "a guess, made by putting other elements into another crystal's structure, with its cell estimated from like compounds, by learned potentials and a fit to DFT's volumes"}, "values": {"refractive_index_at_long_wavelengths": 3.21, "electronic_permittivity": 10.3, "refractive_index_at_589_nm": 2.96, "refractive_index_at_589_nm_by_polarisation": {"along a": 2.92, "along b": 2.88, "along c": 3.13}, "birefringence_at_long_wavelengths": 0.376, "birefringence_at_589_nm": 0.252, "abbe_number": null, "onset_of_direct_absorption_at_1_per_μm_eV": 0.48, "onset_above_band_gap_eV": 0.18, "onset_of_direct_absorption_at_10_per_μm_eV": 1.32, "direct_absorption_at_589_nm_per_μm": 35, "efficiency_of_an_ideal_solar_cell_0.5_μm_thick_by_direct_absorption_percent": 4.8}, "ground_state": {"method": "r²SCAN+rVV10", "program": "dft", "energy_above_hull_meV_per_atom": 7, "magnetic_order": "none"}, "notes_on_the_results": {"notes": ["Every transition is moved up by 0.01 eV, which without the coupling would make the least direct gap 0.33 eV, as in HSE06. The coupling narrows r²SCAN's least direct gap by 0.02 eV, to 0.30 eV, which the shift makes 0.31 eV. It narrows r²SCAN's band gap by 0.03 eV, and the same change turns the 0.33 eV in HSE06 into 0.30 eV.", "Some polarisation reaches 1 per μm at 0.39 eV, and at 0.84 eV all of them do, a spread of 0.46 eV. By axis, it is first reached at 0.39 eV along a, 0.71 eV along b and 0.84 eV along c.", "Up to 7 eV, the mean ε₂, smoothed by 0.1 eV, has peaks of 9.6 at 2.1 eV and 5.9 at 4.9 eV.", "Light of 589 nm lies above the direct gap, so the index there is the real part of a complex one, which we haven't tested and which can change fast with the wavelength. The mean index doesn't rise from 656 nm to 486, where it is 3.32 and 2.35, so it has no Abbe number.", "Sunlight (AM1.5G) offers 69.0 mA/cm² above the band gap of 0.30 eV, of which a film 500 nm thick on a mirror, with no reflection at its front, absorbs 65.3. With only the radiative loss of a perfect absorber with that gap, a film's efficiency would be 4.8%.", "Without the coupling, by the same functional and shift, absorption would reach 1 per μm at 0.50 eV, which is 0.17 eV above its band gap of 0.33 eV; the spread between polarisations would be 0.52 eV; at 589 nm the absorption would be 35 per μm and the index 2.99; a film's efficiency would be 6.2%.", "The onsets share the error of HSE06's gap. In our tests on 27 semiconductors to which it gave under 1 eV, HSE06 missed the measured gap by 0.2 eV on average.", "The remaining notes are on the crystal's structure and ground state.", "In r²SCAN+rVV10, a gap as narrow as this crystal's is often half the real one, or less."]}, "run_times": {"this_property": ["r²SCAN single point, 2 runs (6 atoms): 8 s (48 k-points) and 25 s (160 k-points) on 4 vCPUs (Intel Xeon).", "r²SCAN single point with band energies, 2 runs (6 atoms, 96 k-points): 16 s (bands at 9 k-points) and 48 s (bands at 108 k-points) on 4 vCPUs (Intel Xeon).", "HSE06 single point with band energies, 3 runs (6 atoms, 72 k-points): from 22 s (bands at 1 k-point) to 2.0 min (bands at 4 k-points) on 16 vCPUs (Intel Xeon), summing to 3.2 min.", "r²SCAN+SOC single point with band energies (6 atoms, 64 k-points, with a search for the band edges over many further k-points): 3.1 min on 16 vCPUs (Intel Xeon).", "r²SCAN+SOC ground state and band symmetries (6 atoms, 6×6×6 k-mesh): 79 s on 16 vCPUs (Intel Xeon).", "r²SCAN+SOC single point with independent-particle optics (6 atoms, 135 k-points, 3,645-point k-mesh for the optics, 114 empty bands): 33 min on 32 vCPUs (Intel Xeon).", "r²SCAN single point with independent-particle optics (6 atoms, 135 k-points, 3,645-point k-mesh for the optics, 57 empty bands): 3.1 min on 16 vCPUs (Intel Xeon).", "r²SCAN single point with independent-particle optics (6 atoms, 144 k-points, 57 empty bands, k·p interpolation between the k-points): 6.9 min on 4 vCPUs (Intel Xeon).", "Together these used 21 vCPU-hours."]}}